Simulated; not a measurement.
{"fragment": "C2H2", "formula": "C2H2", "face": "θ-CuAl₂(001)", "about": "Part of a network of reactions for the thermal atomic layer deposition of CuAl2 on itself. The slab was cut from the crystal at rev-vdW-DF2's lattice (a = 6.044, c = 4.870 Å), and is 7.1 Å thick, with its lowest 55% of atoms held and Al outermost. In rev-vdW-DF2 it had the lowest surface energy of 29 endings of 9 low-index faces that aren't polar, each in its smallest cell, at chemical potentials midway between those of the film's equilibria with its two neighbouring solids. In rev-vdW-DF2's tests of this slab with Cl, CO and an adatom, a finer k-mesh than the energies' moved an energy of adsorption by up to 0.07 eV (5.8%), a wider cell (where the site was the same) by 0.02 eV (1.8%), and more held layers by 0.10 eV (8.0%), where the percentages are of those energies' mean size. The film is taken to be this form of the crystal, though it may grow in another, or be amorphous.", "method": "Plane-wave PAW DFT. rev-vdW-DF2 made the structures and vibrations, from starts that learned potentials proposed, and r²SCAN+rVV10, optB88-vdW and RPBE are single points on those structures. optB88-vdW is close kin to rev-vdW-DF2, so their agreement shows little, and RPBE has no dispersion, so it binds large fragments too weakly. A star marks what is adsorbed. Each fragment is alone in its cell on a clean face, where a film that grows is crowded and rough. Energies are electronic, with no zero-point energy unless they say so. The slab is Al64Cu24, with its lowest 48 atoms held, in a cell of 1.46 nm² by 22.5 Å, with a dipole correction. Its k-mesh is 3×3 for structures and 3×3 for energies, which are extrapolated from a Gaussian smearing of 0.2 eV. Each energy had a search for lower electronic states. rev-vdW-DF2's also tested for a magnet, and the other methods have spin only where it found one. Free molecules and solids were relaxed in rev-vdW-DF2 too, in cells and meshes of their own, and each method has one cutoff for them and the slab. Atoms count as bonded within 1.22 times the sum of their covalent radii plus 0.1 Å, and hollows of different stacking aren't told apart. Wavenumbers are with the slab held still, so by the reduced mass the stretch of a bond to one of its atoms is too low, by up to about half where that atom is much the lighter.", "search": "The learned potential PET-MAD relaxed 40 starts, which were made by docking it at random sites. It then tried 16 changes to the lowest. Another learned potential relaxed 96 more starts. DFT relaxed 5 of the proposed structures.", "known_errors": ["Against 9 binding energies of H, O and small molecules on Ru, Rh and Ir, derived from measurements, the mean absolute error was 0.33 eV (29% of the mean size) in rev-vdW-DF2, 0.49 (43%) in r²SCAN+rVV10, 0.33 (29%) in optB88-vdW and 0.29 (25%) in RPBE. In rev-vdW-DF2, all of them were too strong. RPBE's error is mostly that of NH₃ and two alkanes, which it binds too weakly or not at all. In rev-vdW-DF2, 7 differences between them of over 0.2 eV (0.61 on average) were 25% off, and 100% had the right sign. So rev-vdW-DF2 missed our pass mark (0.2 eV and 25%, with differences under 50% off and 85% right in sign). Trends between faces are barely tested. No measured case had a halogen, a precursor or a large ligand, or was on Mo or a compound.", "A random 75 early fragments were searched again, about three times as hard and from another seed. In rev-vdW-DF2 that found a state over 0.1 eV lower (3% of a mean formation energy) in 6 of them, by at most 0.8 eV. The larger ones among them had had about 50 to 65 starts on PET-MAD, where later ones have 112."], "adsorption_energy_eV": {"reaction": "C2H2(g) → C2H2*", "rev-vdW-DF2": -2.22, "r²SCAN+rVV10": -2.47, "optB88-vdW": -2.25, "RPBE": -1.73, "range": "0.74 eV, 34% of their mean size (0.25 eV without RPBE)", "signs": "agree"}, "formation_energy_eV": {"reaction": "2 CH4(g) → C2H2* + 3 H2(g)", "rev-vdW-DF2": 2.28, "r²SCAN+rVV10": 2.44, "optB88-vdW": 2.18, "RPBE": 2.8, "range": "0.62 eV, 26% of their mean size (0.26 eV without RPBE)", "signs": "agree"}, "desorption": {"about": "Whole, by detailed balance with an ideal gas, assuming that every collision sticks with no barrier, on 15 sites a nm². It may react sooner. The adsorbate's atoms vibrate harmonically on a rigid slab, with imaginary modes and those under 50 cm⁻¹ raised to that, which understates the entropy of what is loosely bound.", "°C": [200, 300, 400], "rev-vdW-DF2_zero_point_change_on_adsorbing_eV": 0.07, "free_energy_of_adsorption_at_10_Pa_eV": {"rev-vdW-DF2": [-1.0, -0.74, -0.49], "r²SCAN+rVV10": [-1.24, -0.99, -0.74], "optB88-vdW": [-1.02, -0.77, -0.52], "RPBE": [-0.51, -0.26, 0.0]}, "log10_rate_constant_per_s": {"rev-vdW-DF2": [-6.4, -2.4, 0.4], "r²SCAN+rVV10": [-9.0, -4.6, -1.4], "optB88-vdW": [-6.7, -2.6, 0.3], "RPBE": [-1.2, 1.9, 4.1], "range": [7.8, 6.5, 5.5], "range_without_RPBE": [2.6, 2.2, 1.8]}}, "in_rev-vdW-DF2": {"bonded": "C to 2 Al (×2)", "bonds_to_the_slab_Å": {"C1–Al(s)": [2.0, 2.42], "C3–Al(s)": [2.01, 2.14]}, "own_bonds_Å": {"C1–H2": 1.1, "C1–C3": 1.4, "C3–H4": 1.1}, "bader_charge_e": -1.79, "bader_charges_e": {"C1": -0.76, "H2": 0.02, "C3": -1.08, "H4": 0.02}, "work_function_eV": {"clean": 4.06, "with_it": 3.97}, "largest_move_of_a_slab_atom_Å": 0.33, "wavenumbers_cm-1": "158 270 298 412 511 629 912 1003 1207 1238 2929 2953", "poses_and_their_eV_above_it_on_the_structures_mesh": [["C to 2 Al (×2)", 0.0], ["C to 2 Al; C to 1 Al", 0.02], ["C to 2 Al (×2)", 0.04], ["C to 2 Al (×2)", 0.13]], "structure_Å": "C1 0.00 0.00 1.69; H2 0.28 0.56 2.60; C3 0.55 -1.27 1.50; H4 1.21 -1.71 2.27; Al(s) -1.20 0.77 0.29; Al(s) 1.64 -0.30 -0.05; Al(s) -0.34 -2.41 0.10"}, "run_times": ["a search for a fragment's poses with the learned potential PET-MAD (92 atoms): 140 s on 16 vCPUs (AMD EPYC).", "relaxations with a learned potential, and not DFT (92 atoms): 10 s on one shared H100.", "rev-vdW-DF2 relaxation of a slab, 6 runs (88 to 92 atoms): 45 to 178 s each on 16 vCPUs (AMD EPYC).", "rev-vdW-DF2 single point on a slab, with a search for lower electronic states, 4 runs (88 to 92 atoms): 23 to 302 s each on 16 vCPUs (AMD EPYC).", "r²SCAN+rVV10 single point on a slab, with a search for lower electronic states, 2 runs (88 to 92 atoms): 96 to 135 s each on 16 vCPUs (AMD EPYC).", "optB88-vdW single point on a slab, with a search for lower electronic states, 2 runs (88 to 92 atoms): 29 to 37 s each on 16 vCPUs (AMD EPYC).", "RPBE single point on a slab, with a search for lower electronic states, 2 runs (88 to 92 atoms): 28 to 30 s each on 16 vCPUs (AMD EPYC).", "rev-vdW-DF2 force constants of an adsorbate by finite differences in the DFT code (92 atoms): 588 s on 16 vCPUs (AMD EPYC)."]}